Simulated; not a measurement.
{"formula": "BaNiH6", "space_group": "R-3m", "property": "band gap", "method": {"name": "HSE06, without phonons or spin–orbit coupling, but for the values that name the coupling", "program": "dft", "known_error": "In our tests on eight compounds of Cr, Fe, Co or Ni without moments, HSE06's gap was always wider than the measured one, by 0.5 to 2.3 eV, about as much as it lay above plain r²SCAN's."}, "notes": ["Coordinates of k are in the reciprocal axes of the conventional cell."], "structure": {"cell": {"a": 4.977, "c": 12.229}, "sites": [["Ba", "3a", 0, 0, 0], ["Ni", "3b", 0, 0, 0.5], ["H", "18h", 0.1432, 0.8568, 0.4322]], "relaxed_in": "r²SCAN", "starting_structure": "a calculated one from the Alexandria database"}, "values": {"band_gap_eV": 3.2, "gap_type": "indirect", "valence_top_at": "Γ", "conduction_bottom_at": "zone-boundary point k = (0, 0.5, 1)", "least_direct_gap_eV": 3.48, "least_direct_gap_at": "zone-boundary point k = (0, 0.5, 1)", "band_gap_with_spin_orbit_eV": 3.19}, "ground_state": {"method": "r²SCAN", "program": "dft", "energy_above_hull_meV_per_atom": 0, "band_gap_eV": 2.63, "magnetic_order": "none"}, "notes_on_the_results": {"notes": ["The gap with spin–orbit coupling is HSE06's, less the 0.01 eV that the coupling takes from the gap in r²SCAN on this structure."]}, "run_times": {"this_property": ["HSE06 single point with band energies (8 atoms, 5×5×5 k-mesh, bands at 1 k-point): 9 s on 16 vCPUs (AMD EPYC).", "r²SCAN+SOC single point with band energies (8 atoms, 5×5×5 k-mesh, with a search for the band edges over many further k-points): 4 s on 16 vCPUs (AMD EPYC).", "Together these used 3.5 vCPU-minutes.", "Of these, the runs added for a study of the band edges with spin–orbit coupling (methods run: r²SCAN+SOC) used 64 vCPU-seconds.", "A calculation may also rest on runs that weren't added for it."]}}